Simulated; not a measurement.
{"formula": "La2TiAu3Al4", "space_group": "P-4m2", "property": "relaxed structure and formation energy", "method": {"name": "r²SCAN", "program": "our DFT code", "known_error": "On alloys and other crystals with few anions or none in our tests, it missed measured formation enthalpies by 0.05 eV per atom and volumes by 1.5% on average. Its competing phases and elements may have used any of our builds. Put on one zero, their energies agreed within 0.13 meV per atom in nine of ten, but about one magnetic run in fifty ended in another state."}, "notes": ["A learned potential took the relaxation's first steps, and DFT finished it. No distortion of lower symmetry was looked for, except any that an order of spins or orbitals brings, so the crystal may be unstable against one.", "The values with spin–orbit coupling rest on a further run, with no atom moved and the spins started along c. All the others leave it out. In our tests on six compounds, our DFT code and VASP differed by 0.01 eV per atom on average in the coupling's effect on the formation energy.", "The hull is built from a list of measured and predicted phases of these elements, in the same method. Most of those were relaxed by a learned potential and then loosely by DFT, which in a few left the potential's cell as it was.", "In our tests the cohesive energies of 22 transition metals missed by 0.4 eV per atom on average, and a compound carries its elements' errors in proportion.", "The states at the Fermi level are averaged over about 0.1 eV.", "A label such as Au1 counts that element's sites, in the structure's order.", "Our list of phases has no other structure of this formula, so none was compared."], "caution": "Some of these results are doubtful; see the notes after them.", "values": {"formation_energy_eV_per_atom": -0.691, "energy_above_hull_meV_per_atom": 58, "cohesive_energy_eV_per_atom": 4.41, "band_gap_eV": 0.0, "states_at_fermi_level_per_eV_per_atom": 0.69, "unenhanced_sommerfeld_coefficient_mJ_per_K2_per_mol_of_atoms": 1.61, "density_g_per_cm3": 8.09, "volume_Å3_per_atom": 21.04, "magnetic_order": "antiferromagnetic", "kind_of_order_is_decided_in_this_method": true, "net_moment_μB_per_formula_unit": 0.0, "formation_energy_with_spin_orbit_eV_per_atom": -0.723, "band_gap_with_spin_orbit_eV": 0.0, "states_at_fermi_level_with_spin_orbit_per_eV_per_atom": 0.61, "dimensions_of_bonding": 3, "is_polar": false, "nearest_neighbours_Å": {"Au–Al": 2.58, "Ti–Al": 2.68, "La–Al": 3.31}, "neighbours": {"La": "8 Al (4 at 3.31 and 4 at 3.52 Å), 6 Au (4 at 3.36 and 2 at 3.53 Å) and 2 Ti at 3.53 Å", "Ti": "4 Al at 2.68 Å, 4 Au at 3.08 Å and 4 La at 3.53 Å [distorted cuboctahedron]", "Au1": "4 Al at 2.68 Å, 4 Ti at 3.08 Å and 4 La at 3.53 Å [distorted cuboctahedron]", "Au2": "5 Al (1 at 2.58 and 4 at 2.60 Å) and 4 La at 3.36 Å", "Al1 and Al2": "4 Au at 2.60 Å, 4 Al at 3.08 Å and 4 La at 3.52 Å [distorted cuboctahedron]", "Al3": "3 Au (1 at 2.58 and 2 at 2.68 Å), 2 Ti at 2.68 Å and 4 La at 3.31 Å"}, "lowest_mixture_of_other_formulas": [{"formula": "LaAu2Al2", "space_group": "P4/nmm", "share_of_atoms": 0.5, "formation_energy_eV_per_atom": -0.83, "structure_is_by_analogy": true}, {"formula": "LaAuAl", "space_group": "Imm2", "share_of_atoms": 0.3, "formation_energy_eV_per_atom": -0.818, "structure_is_from": "OQMD"}, {"formula": "TiAl", "space_group": "P4/mmm", "share_of_atoms": 0.2, "formation_energy_eV_per_atom": -0.444, "structure_is_from": "the Materials Project"}], "energy_above_that_mixture_meV_per_atom": 58}, "structure": {"cell": {"a": 4.352, "c": 11.104}, "sites": [["La", "2g", 0, 0.5, 0.2504], ["Ti", "1a", 0, 0, 0], ["Au", "1b", 0.5, 0.5, 0], ["Au", "2g", 0, 0.5, 0.6276], ["Al", "1c", 0.5, 0.5, 0.5], ["Al", "1d", 0, 0, 0.5], ["Al", "2g", 0, 0.5, 0.8596]], "relaxed_in": "r²SCAN", "before_relaxation": {"source": "a calculated one from the Alexandria database", "space_group": "P-4m2", "cell": {"a": 4.361, "c": 11.154}, "sites": [["La", "2g", 0, 0.5, 0.2502], ["Ti", "1a", 0, 0, 0], ["Au", "1b", 0.5, 0.5, 0], ["Au", "2g", 0, 0.5, 0.6285], ["Al", "1c", 0.5, 0.5, 0.5], ["Al", "1d", 0, 0, 0.5], ["Al", "2g", 0, 0.5, 0.8596]]}}, "notes_on_the_results": {"notes": ["The formation energy is relative to double hcp La, ω-Ti (lower in r²SCAN than its usual form), fcc Au and fcc Al.", "DFT often gives a metal weak moments that the real one lacks, so this one's may not be real."]}, "run_times": {"relaxation_and_ground_state": ["The learned potential PET-MAD, first guess at the structure, which DFT may not use (10 atoms): 14 s on 4 vCPUs (Intel Xeon).", "Our DFT code, r²SCAN single point, 7 runs: from 13 s (10 atoms, 144 k-points, light settings) to 2.1 min (20 atoms, 72 k-points, spin-polarised, light settings) on 4 vCPUs (AMD EPYC), summing to 5.6 min.", "Our DFT code, r²SCAN single point, 4 runs (spin-polarised): from 21 s (20 atoms, 72 k-points, light settings) to 47 s (20 atoms, 243 k-points) on 16 vCPUs (AMD EPYC), summing to 1.9 min.", "Our DFT code, r²SCAN relaxation, 3 runs (spin-polarised): from 20 s (10 atoms, 196 k-points, 5 steps) to 80 s (20 atoms, 243 k-points, 4 steps) on 16 vCPUs (AMD EPYC), summing to 2.0 min.", "Our DFT code, r²SCAN single point with band energies (20 atoms, 243 k-points, bands at 60 k-points, spin-polarised): 75 s on 16 vCPUs (AMD EPYC).", "Our DFT code, r²SCAN single point with density of states (20 atoms, 75 k-points, 600-point k-mesh for the density of states, spin-polarised): 40 s on 16 vCPUs (AMD EPYC).", "Our DFT code, r²SCAN+SOC single point with density of states (20 atoms, 75 k-points, 600-point k-mesh for the density of states): 1.9 min on 16 vCPUs (AMD EPYC).", "Together these used 2.4 vCPU-hours."]}}